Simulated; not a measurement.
{"reaction": "Li(mmp) → Li + mmp", "what": "Loss of mmp from (1-methoxy-2-methyl-2-propoxo)lithium as a radical, in the gas", "ligands": {"mmp": "1-methoxy-2-methyl-2-propoxo"}, "about": "Each species is calculated as one uncharged molecule in vacuum, in its lowest form found, whatever its form in a real solid, liquid or vapour. Molecules are chosen to fill series, and some have never been made.", "series": ["Loss of mmp from M(mmp) as a radical, in the gas", "Loss of X from LiX as a radical, in the gas"], "method": {"program": "The DFT code, in Gaussian basis sets, with all electrons and scalar relativity (X2C).", "structures": "Shapes, conformers and spins were searched with the learned potential OrbMol-v2. The lowest few of each spin were then relaxed in PBE0-D3(BJ), which also gave the harmonic vibrations. That used x2c-TZVPPall on C and H, and the energies' basis on other atoms.", "energies": "Single points on those structures, each with a search for lower electronic states, in x2c-TZVPPall (quadruple zeta from K on) with added diffuse functions, and with no counterpoise correction. Open shells are unrestricted, and so is a singlet where that lowers it. Each species has the spin that is lowest in ωB97M-V, which is the main method. ωB97M(2) is a double hybrid.", "CCSD(T)": "On restricted Hartree–Fock orbitals, in x2c-TZVPPall, plus MP2's change on going to x2c-QZVPPall with added diffuse functions. Hf to Hg instead have cc-pwCVTZ-PP and cc-pwCVQZ-PP, with core potentials. The valence is correlated, with any shells just under it, and the rest is frozen. It isn't extrapolated to a complete basis.", "thermal_terms": "An ideal gas at 1 bar, of rigid rotors with PBE0-D3(BJ)'s unscaled harmonic vibrations. The entropy of modes under about 100 cm⁻¹ is damped by Grimme's formula. Only one conformer counts, so entropies and free energies of floppy molecules are rough. All the methods share these terms, and the spin–orbit shift.", "charges_and_bond_orders": "Intrinsic charges and spin populations come from the DFT code's own form of intrinsic atomic orbitals, and bond orders are Wiberg–Mayer indices in similar orbitals.", "spin_orbit_coupling": "Only degenerate radicals' first-order lowering is counted, from their PBE0 orbitals, or for a free atom from the DFT code's built-in PBE atom."}, "check_against_measurements": "This reaction counts as unchecked, as the check had too few cases like it. On 36 measured main-group bond enthalpies (nearly all to H, halogens or alkyls, and none of them to Ga or In), ωB97M-V is off by a mean of 10 kJ/mol (3.1%), and passes the marks that were set beforehand.", "check_of_the_search": "Of 139 random reactions that were searched again, with 2.5 times the effort and other random starts, 0 of 263 species and 2 of 32 saddles came out over 4 kJ/mol lower. The largest fall in a barrier was 41 kJ/mol (13%). The reaction enthalpies moved by a mean of 0.1 kJ/mol (0.04%). That leaves out 1 whose repeat hadn't ended.", "products_less_reactants": {"enthalpy_at_298_K_kJ_per_mol": {"ωB97M-V": 419.2, "PBE0-D3(BJ)": 389.8, "r²SCAN-D4": 384.7, "ωB97M(2)": 415.3, "CCSD(T)": 428.4}, "agreement": "The 5 values agree on its sign. They span 44 kJ/mol, or 10% of ωB97M-V's.", "its_parts_kJ_per_mol": {"ωB97M-V electronic energy": 424.4, "spin–orbit shift": 0.0, "PBE0-D3(BJ) zero-point energy": -9.3, "heating to 298 K": 4.1}, "PBE0-D3(BJ)_entropy_at_298_K_J_per_mol_K": 130, "ωB97M-V_Gibbs_energy_at_1_bar_kJ_per_mol": {"298 K": 381, "500 K": 354, "700 K": 328}, "D3(BJ)_dispersion's_part_of_PBE0's_value_kJ_per_mol": 5.3}, "the_broken_bond_in_PBE0-D3(BJ)": {"ligand": "mmp", "binds": "by 2 of its 2 possible donor atoms", "distances_Å": {"Li–O": [1.695, 1.906]}, "sum_of_those_bonds'_orders": 0.28, "ligand's_intrinsic_charge_e": -0.88, "ligand's_Bader_charge_e": -0.91, "electronic_energy_to_part_the_unrelaxed_fragments_kJ_per_mol": 421, "their_relaxation_afterwards_kJ_per_mol": {"the rest": 0, "the ligand": -27}}, "ceilings_on_the_rate": {"method": "A rough ceiling, as no path was searched: the equilibrium constant, times the rate at which the two products would rejoin if every collision of hard spheres 5 Å across did so, and at most kT/h. A barrier to rejoining, a change of spin or the need to line up makes the real rate lower, perhaps by powers of ten. It's the forward rate alone, in the high-pressure limit, so a small molecule at a reactor's pressure can be far slower, and a surface far faster. The rates aren't checked against measurements, and an error of 10 kJ/mol changes one 8-fold at 300 °C. The methods share their entropies, whose error can be tenfold too, and isn't in the spread.", "200 °C": {"log10_of_the_rate_per_s": {"ωB97M-V": -29.3, "PBE0-D3(BJ)": -26.1, "r²SCAN-D4": -25.5, "ωB97M(2)": -28.9, "CCSD(T)": -30.3}, "spread_across_methods_in_powers_of_ten": 4.8, "in_ωB97M-V": {"set_by": "the products' parting", "ΔH_kJ_per_mol": 420, "log10_of_the_prefactor_of_exp(−ΔH/RT)_per_s": 17.0}}, "300 °C": {"log10_of_the_rate_per_s": {"ωB97M-V": -21.3, "PBE0-D3(BJ)": -18.6, "r²SCAN-D4": -18.1, "ωB97M(2)": -20.9, "CCSD(T)": -22.1}, "spread_across_methods_in_powers_of_ten": 4.0, "in_ωB97M-V": {"set_by": "the products' parting", "ΔH_kJ_per_mol": 420, "log10_of_the_prefactor_of_exp(−ΔH/RT)_per_s": 17.0}}, "400 °C": {"log10_of_the_rate_per_s": {"ωB97M-V": -15.6, "PBE0-D3(BJ)": -13.3, "r²SCAN-D4": -12.9, "ωB97M(2)": -15.3, "CCSD(T)": -16.3}, "spread_across_methods_in_powers_of_ten": 3.4, "in_ωB97M-V": {"set_by": "the products' parting", "ΔH_kJ_per_mol": 420, "log10_of_the_prefactor_of_exp(−ΔH/RT)_per_s": 17.0}}}, "species": [{"species": "Li(mmp)", "name": "(1-methoxy-2-methyl-2-propoxo)lithium", "formula": "C5H11LiO2", "spin": "singlet", "starts_relaxed": {"by the learned potential": 24, "by DFT, until clearly higher": 1}, "in_PBE0-D3(BJ)": {"bonds_to_the_centre": [{"ligand": "mmp", "count": 1, "binds": "by 2 of its 2 possible donor atoms", "distances_Å": {"Li–O": [1.695, 1.906]}, "sum_of_those_bonds'_orders": 0.28, "ligand's_intrinsic_charge_e": -0.88}], "angles_degrees": {"O–Li–O": [95]}, "centre's_charge_e": {"intrinsic": 0.88, "Bader": 0.91}, "dipole_moment_D": 5.58, "highest_filled_level_eV": -5.46, "orbital_gap_eV": 4.8, "zero_point_energy_kJ_per_mol": 417.9, "entropy_at_298_K_J_per_mol_K": 392, "strongest_harmonic_infrared_bands_[cm⁻¹,km/mol]": [[767, 92], [1151, 175], [3014, 69], [3029, 66], [3130, 83]], "atoms_Å": "Li 0.000 0.000 0.000; O -0.732 -1.350 0.716; C -0.072 -2.487 0.326; C -0.163 -3.579 1.394; C -0.641 -3.027 -0.994; C 1.424 -2.172 0.133; O 1.544 -0.941 -0.603; C 2.874 -0.640 -0.941; H 0.403 -4.480 1.134; H 0.202 -3.191 2.347; H -1.210 -3.855 1.524; H -1.712 -3.188 -0.870; H -0.501 -2.298 -1.797; H -0.177 -3.970 -1.301; H 1.905 -2.031 1.109; H 1.955 -2.957 -0.418; H 3.295 -1.416 -1.588; H 3.500 -0.552 -0.046; H 2.881 0.309 -1.479"}}, {"species": "Li", "name": "lithium atom", "formula": "Li", "spin": "doublet", "⟨S²⟩_in_ωB97M-V": 0.75, "in_PBE0-D3(BJ)": {"centre's_intrinsic_spin_population": 1.0, "dipole_moment_D": 0.0, "highest_filled_level_eV": -3.81, "orbital_gap_eV": 3.04, "zero_point_energy_kJ_per_mol": 0.0, "entropy_at_298_K_J_per_mol_K": 139, "atoms_Å": "Li 0.000 0.000 0.000"}}, {"species": "mmp", "name": "1-methoxy-2-methyl-2-propoxyl radical", "formula": "C5H11O2", "smiles": "COCC(C)(C)[O]", "spin": "doublet", "⟨S²⟩_in_ωB97M-V": 0.755}], "run_times": ["search over shapes, conformers and spins, with the learned potential OrbMol-v2, 2 runs (18 to 19 atoms): 52 to 102 s each on 4 vCPUs (AMD EPYC).", "PBE0-D3(BJ) relaxations and vibrations, in the DFT code, 2 runs (18 to 19 atoms): 111 to 117 s each on 8 vCPUs (AMD EPYC).", "single points in four functionals, with PBE0's charges and bond orders, in the DFT code, 2 runs (18 to 19 atoms): 78 to 92 s each on 8 vCPUs (AMD EPYC).", "PBE0-D3(BJ) relaxations and vibrations, in the DFT code (1 atoms): 8 s on 4 vCPUs (AMD EPYC).", "single points in four functionals, with PBE0's charges and bond orders, in the DFT code (1 atoms): 13 s on 4 vCPUs (AMD EPYC).", "CCSD(T) in a triple-zeta basis, and MP2 in a quadruple-zeta one, in the DFT code, 2 runs (18 to 19 atoms): 282 to 1,728 s each on 16 vCPUs (AMD EPYC).", "CCSD(T) in a triple-zeta basis, and MP2 in a quadruple-zeta one, in the DFT code (1 atoms): 5 s on 4 vCPUs (AMD EPYC).", "PBE0-D3(BJ) single points of the two unrelaxed fragments, in the DFT code (18 atoms): 25 s on 4 vCPUs (AMD EPYC)."]}